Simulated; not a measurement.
{"formula": "NaPtO3", "space_group": "R-3", "property": "band gap", "method": {"name": "HSE06, without phonons or spin–orbit coupling", "program": "dft", "known_error": "In our tests HSE06 and r²SCAN disagreed on which magnets are half-metals, as on Co₂MnSi and Co₂FeSi, and we have no test of one spin's gap against measurement."}, "notes": ["HSE06 exaggerates a metal's splitting of the spins, and can make a half-metal of one that really has no such gap, or no moments.", "The calculation keeps the crystal's symmetry, so it could miss a gap that needs orbitals or charges to order, or atoms to pair.", "Spin–orbit coupling, which is left out, can open a gap in a partly filled 4d or 5d shell.", "The remaining notes are on the crystal's structure and ground state.", "Without a U, r²SCAN can turn an insulating oxide or halide with moments into a metal.", "The magnetic orders were compared without spin–orbit coupling, which is strong on Pt, and can change which is lowest.", "r²SCAN can give a metal moments that are too large, or that the real one lacks, and can choose the wrong order."], "caution": "The crystal's structure or ground state is in some doubt; see the notes after the results.", "structure": {"cell": {"a": 5.276, "c": 15.624}, "sites": [["Na", "6c", 0, 0, 0.1415], ["Pt", "6c", 0, 0, 0.3361], ["O", "18f", 0.0078, 0.3809, 0.9304]], "relaxed_in": "r²SCAN", "starting_structure": "a calculated one from the Open Quantum Materials Database"}, "values": {"band_gap_eV": 0.0, "gap_of_one_spin_eV": 3.77, "sizes_of_the_largest_moments_within_atomic_spheres_μB": {"Pt": 0.32, "O": 0.18}}, "ground_state": {"method": "r²SCAN", "program": "dft", "energy_above_hull_meV_per_atom": 40, "band_gap_eV": 0.0, "band_gap_with_spin_orbit_eV": 0.0, "magnetic_order": "ferromagnetic", "kind_of_order_is_decided_in_this_method": false}, "notes_on_the_results": {"notes": ["The bands touch, cross or nearly do, so any gap is under 0.05 eV.", "The band edges aren't followed once the gap has closed, so how far the bands overlap or have crossed is unknown.", "It is a half-metal in HSE06: the majority spin has a gap of 3.77 eV, with the Fermi level about 0.7 eV above the gap's lower edge.", "In r²SCAN it is a half-metal too.", "The remaining notes are on the crystal's structure and ground state.", "The magnetic order is undecided, since the lowest states are too close to rank with confidence.", "The Pt ions lie on a symmetry axis and, by a rough count from the net moment, may have their d level partly filled, and no run started from a Jahn–Teller distortion that alternates from ion to ion. So r²SCAN could have missed a gap that needs such a distortion, or an order of the orbitals or charges.", "Spin–orbit coupling takes the ground state's density of states at the Fermi level from 0.08 to 0.29 per eV per atom."]}, "run_times": {"this_property": ["HSE06 single point with band energies, 2 runs (10 atoms, 5×5×5 k-mesh, bands at 9 k-points, spin-polarised): 44 to 56 s each on 16 vCPUs.", "PBEsol+U single point, 6 runs (10 atoms, 25 k-points, spin-polarised): 4 to 9 s each on 4 vCPUs (AMD EPYC), summing to 40 s.", "PBEsol+U search for the lowest filling of the orbitals (10 atoms, 25 k-points, spin-polarised, light settings): 4 s on 4 vCPUs (AMD EPYC).", "Together these used 30 vCPU-minutes."]}}